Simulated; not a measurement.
{"conductor": "CuAl2 (θ phase)", "boundary": "(211) twin boundary", "disorientation_deg": 68, "guest": "H as an interstitial", "series": ["The resistance that guests add to the (211) twin boundary of CuAl2 (θ phase)", "The resistance that H adds to conductors' grain boundaries"], "method": "Landauer transmission at zero bias between two semi-infinite perfect crystals, from plane-wave PAW DFT in our DFT code, in r²SCAN, PBEsol and LAK (the meta-GGA of Lebeda, Aschebrock and Kümmel), all on one structure. The junction's potential comes from a slab of 121 atoms, with about 15 Å or more of each crystal, k-points that span 38 Å or more, a Gaussian smearing of 0.1 eV and no search for lower electronic states. Each crystal's potential comes from a bulk run of its own. The plane waves fade out smoothly around 510 eV in r²SCAN, 480 eV in PBEsol and 570 eV in LAK. The conductance per area, G, is averaged over the electrons' energies at 300 K, with the atoms at rest, and is summed over 1,180 inequivalent k-points in r²SCAN, which the program refined. With G₁ and G₂ the perfect crystals' ballistic conductances, the specific resistance is 1/G − (1/G₁ + 1/G₂)/2, a formula that takes the arriving electrons' directions to be randomised. 1 fΩ m² is 10⁻¹⁵ Ω m². Those sizes and methods are of the cell with 2.71 guests per nm². The clean boundary has the same cutoffs, in its own repeat.", "structure_found_by": "The clean boundary is flat, ordered and at 0 K. 873 trials on interatomic potentials, ranked by the learned potential PET-MAD, proposed its forms, at the crystal's own composition. r²SCAN relaxed the best in a periodic bicrystal, whose boundaries are about 14 Å apart, and this is the lowest that ended soundly, or the simplest that ties with it. It was then set between two perfect crystals at r²SCAN's lattice, which were held at the offset of that bicrystal's grains, and r²SCAN relaxed the 19 Å between them again, in a slab with about 7 Å or more of each. At 1.36 guests per nm², a learned potential proposed the guest's sites, r²SCAN relaxed 6 of them, and the lowest sound one was taken. Each denser cell starts from that site in a smaller repeat, with no new search, so it needn't be the lowest form at its coverage, and whether it would form wasn't calculated. Every cell was relaxed as a bicrystal with guests at one of its two boundaries, whose grains could part and slide, and then between perfect crystals as the clean one was. The guests are an ordered array, and not a random one. The dilute guest had no moment over 0.1 μB, so no cell has spin.", "tests": "On 15 ordered grain boundaries in 11 conductors, 25 Å of each crystal in the slab changed the resistance by at most 0.5%. Relaxing a region about 10 Å thicker around each of those boundaries changed its resistance by at most 2%. As a second code, SIESTA with TBtrans repeated 200 of our smaller ordered boundaries in PBEsol, on the same structures and by the same formula. Of those, 95 had a guest, and 183 were drawn at random. It gave no result on 2 more. Our DFT code's whole resistance differed from SIESTA's by a median 1.3%, and by at most 20%. In seven null tests, in which the guest was the host's own atom in a shaken supercell, the resistance came within 1.5% of the clean boundary's, and our margin for a real change is twice that. Without the refined run, what the guests add in the main method moved by a median 0.2% of the clean boundary's resistance, and by at most 3%, in 51 cells of 19 cases. A null test at copper's coherent twin was then 3.6% off, so without that run the margin is 7% at a boundary that reflects under a tenth.", "lab_check": "We found no usable measurement of what a known amount of an impurity adds to a boundary's resistance. On elemental metals' clean boundaries this method missed its lab check, as in earlier studies, since real polycrystals resisted up to several times as much.", "doubts": ["Some of these results are doubtful; see the notes after them."], "the_dilute_site": {"about": "In r²SCAN, PBEsol and RPBE, on r²SCAN's structures, scaled to each method's lattice, at a fixed length and at 0 K. A negative energy favours the boundary over the guest's lowest such site in the bulk. In 20 tests, twice the area moved such an energy by about 0.04 eV on average (3 to 6% of the mean size), and by 0.2 eV at most. The lab check above isn't of these energies.", "sort": "an added atom", "distance_from_the_boundary's_plane_A": 0.3, "segregation_energy_eV": {"r²SCAN": -0.12, "PBEsol": -0.11, "RPBE": -0.05}}, "by_coverage": [{"guests_per_nm2": 1.36, "guests'_spacing_along_their_rows_and_between_those_A": [8.4, 8.8], "doubts": ["Some of these results are doubtful; see the notes after them."], "results": {"r²SCAN": {"specific_resistance_fOhm_m2": 0.954, "conductance_per_fOhm_m2": 0.4985, "perfect_crystal's_ballistic_conductance_per_fOhm_m2": 0.951, "percent_of_channels_reflected": 47.6, "program's_estimate_of_the_k_sum's_error_in_the_conductance_percent": 0.8}, "PBEsol": {"specific_resistance_fOhm_m2": 0.912, "conductance_per_fOhm_m2": 0.5192, "perfect_crystal's_ballistic_conductance_per_fOhm_m2": 0.986, "percent_of_channels_reflected": 47.4, "program's_estimate_of_the_k_sum's_error_in_the_conductance_percent": 0.8}, "LAK": {"specific_resistance_fOhm_m2": 0.985, "conductance_per_fOhm_m2": 0.4861, "perfect_crystal's_ballistic_conductance_per_fOhm_m2": 0.932, "percent_of_channels_reflected": 47.9, "program's_estimate_of_the_k_sum's_error_in_the_conductance_percent": 0.8}}, "clean_boundary's_specific_resistance_fOhm_m2": {"r²SCAN": 0.914, "PBEsol": 0.867, "LAK": 0.948}, "added_resistance_fOhm_m2": {"r²SCAN": 0.041, "PBEsol": 0.045, "LAK": 0.037}, "added_as_percent_of_the_clean": {"r²SCAN": 4, "PBEsol": 5, "LAK": 4}, "agreement": "All 3 methods with a value have it raise the resistance, by 4% to 5%.", "in_r²SCAN": {"guest's_neighbours_within_1.25_times_its_shortest_bonds_A": {"Al": [1.79, 1.8, 1.93]}, "widening_over_the_clean_boundary_A": 0.02, "grains'_slide_from_the_start_A": 0.04, "largest_change_in_a_distance_under_3.5_A_from_the_start_A": 0.03, "guest's_Bader_charge_e": "left out, as the program doubted its basins"}, "notes_on_the_results": {"doubts": ["In r²SCAN and PBEsol and LAK this cell or the clean one lacks the second, refined self-consistent run, so their difference is less sure."]}}, {"guests_per_nm2": 2.71, "guests'_spacing_along_their_rows_and_between_those_A": [4.9, 7.6], "doubts": ["Some of these results are doubtful; see the notes after them."], "results": {"r²SCAN": {"specific_resistance_fOhm_m2": 1.0, "conductance_per_fOhm_m2": 0.4872, "perfect_crystal's_ballistic_conductance_per_fOhm_m2": 0.951, "percent_of_channels_reflected": 48.8, "program's_estimate_of_the_k_sum's_error_in_the_conductance_percent": 0.8}, "PBEsol": {"specific_resistance_fOhm_m2": 0.954, "conductance_per_fOhm_m2": 0.5086, "perfect_crystal's_ballistic_conductance_per_fOhm_m2": 0.988, "percent_of_channels_reflected": 48.5, "program's_estimate_of_the_k_sum's_error_in_the_conductance_percent": 0.7}, "LAK": {"specific_resistance_fOhm_m2": 1.03, "conductance_per_fOhm_m2": 0.4756, "perfect_crystal's_ballistic_conductance_per_fOhm_m2": 0.933, "percent_of_channels_reflected": 49.0, "program's_estimate_of_the_k_sum's_error_in_the_conductance_percent": 0.7}}, "clean_boundary's_specific_resistance_fOhm_m2": {"r²SCAN": 0.914, "PBEsol": 0.867, "LAK": 0.948}, "added_resistance_fOhm_m2": {"r²SCAN": 0.088, "PBEsol": 0.087, "LAK": 0.083}, "added_as_percent_of_the_clean": {"r²SCAN": 10, "PBEsol": 10, "LAK": 9}, "agreement": "All 3 methods with a value have it raise the resistance, by 9% to 10%.", "in_r²SCAN": {"guest's_neighbours_within_1.25_times_its_shortest_bonds_A": {"Al": [1.77, 1.82, 1.97]}, "widening_over_the_clean_boundary_A": 0.05, "grains'_slide_from_the_start_A": 0.17, "largest_change_in_a_distance_under_3.5_A_from_the_start_A": 0.12, "guest's_Bader_charge_e": "left out, as the program doubted its basins"}, "notes_on_the_results": {"doubts": ["In r²SCAN and PBEsol and LAK this cell or the clean one lacks the second, refined self-consistent run, so their difference is less sure."]}}], "the_boundary": {"about": "In r²SCAN, for the clean boundary in the periodic bicrystal. A bond joins unlike atoms within 3.2 Å. An atom is disturbed if its neighbours lie, as a root mean square, over a tenth of the shortest bond from their places in either grain.", "lattice_constants_A": [6.001, 6.001, 4.8], "energy_J_m2": 0.283, "excess_volume_A3_per_A2": 0.0, "repeat's_area_A2": 36.9, "the_boundary's_plane_is": "no mirror or glide plane", "disturbed_atoms_per_nm2": 35.2, "net_bonds_missing_per_nm2": 2.7, "shortest_distances_A": {"bicrystal": {"Al–Al": 2.63, "Al–Cu": 2.45, "Cu–Cu": 2.38}, "bulk": {"Al–Al": 2.7, "Al–Cu": 2.56, "Cu–Cu": 2.4}}}, "structure_at_2.71_guests_per_nm2": {"guest's_place_among_the_atoms_between_counted_from_0": 24, "repeat_in_the_plane_A": [[7.6847, 0.0, 0.0], [0.8445, 4.8015, 0.0]], "lower_crystal": {"fills_the_heights_below_A": 4.835, "vectors_A": [[0.8445, 4.8015, 0.0], [-7.6847, 0.0, 0.0], [-3.8423, -1.8753, 2.3425]], "atoms_A": [["Cu", 8.482, 4.679, 6.592], ["Cu", 6.983, 6.142, 7.763], ["Al", 12.321, 5.279, 8.296], ["Al", 6.986, 3.667, 8.401], ["Al", 9.978, 3.135, 7.976], ["Al", 9.33, 5.81, 8.722]]}, "atoms_between_A": [["Cu", 2.302, 3.221, 5.417], ["Al", 5.3, 0.221, 5.632], ["Al", 7.643, 2.355, 5.947], ["Al", 2.306, 0.743, 6.06], ["Al", 4.645, 2.895, 6.381], ["Cu", 8.493, 4.683, 6.595], ["Cu", 6.143, 1.358, 7.755], ["Al", 2.287, 3.134, 7.983], ["Al", 3.793, 0.493, 8.307], ["Al", 6.978, 3.684, 8.373], ["Al", 0.797, 0.999, 8.731], ["Cu", 4.623, 2.821, 8.933], ["Cu", 3.135, 4.271, 10.135], ["Al", 6.134, 1.323, 10.286], ["Al", 0.79, 3.391, 10.581], ["Al", 3.175, 1.798, 10.798], ["Al", 5.493, 4.006, 11.02], ["Cu", 0.788, 0.925, 11.31], ["Cu", 6.92, 2.49, 12.358], ["Al", 3.216, 4.248, 12.629], ["Al", 6.748, 0.01, 12.854], ["Al", 4.632, 1.703, 13.128], ["Al", 1.34, 1.818, 13.514], ["Cu", 5.394, 4.032, 13.691], ["H", 2.153, 3.364, 13.818], ["Cu", 6.953, 2.553, 14.836], ["Al", 3.163, 0.649, 15.182], ["Al", 6.053, 0.23, 15.59], ["Al", 1.482, 3.446, 15.665], ["Al", 4.66, 2.818, 15.848], ["Cu", 0.804, 1.079, 15.969], ["Cu", 3.136, 4.361, 17.214], ["Al", 6.979, 2.586, 17.417], ["Al", 4.629, 0.433, 17.818], ["Al", 2.306, 2.022, 17.904], ["Al", 8.495, 4.736, 18.185], ["Cu", 4.656, 2.906, 18.395], ["Cu", 6.169, 1.445, 19.568], ["Al", 3.165, 4.436, 19.783], ["Al", 0.824, 2.289, 20.119], ["Al", 6.155, 3.912, 20.219], ["Al", 3.82, 1.761, 20.528], ["Cu", 8.508, 4.763, 20.735], ["Cu", 2.327, 3.297, 21.912], ["Al", 6.174, 1.504, 22.125], ["Al", 4.671, 4.164, 22.457], ["Al", 1.487, 0.968, 22.553], ["Al", 7.669, 3.635, 22.875], ["Cu", 3.83, 1.838, 23.092]], "upper_crystal": {"fills_the_heights_above_A": 23.674, "vectors_A": [[-0.8445, -4.8015, 0.0], [7.6847, 0.0, 0.0], [3.8423, 1.8753, 2.3425]], "atoms_A": [["Cu", -0.016, -0.043, 20.746], ["Cu", 1.483, -1.506, 21.917], ["Al", -3.855, -0.643, 22.451], ["Al", 1.48, 0.97, 22.555], ["Al", -1.511, 1.501, 22.13], ["Al", -0.863, -1.174, 22.876]]}}, "notes_on_the_results": {"doubts": ["Its disturbed atoms lie in separate layers, or spread over more than 9 Å, so it may include a fault beside the named boundary, and its values are those of the whole."]}, "run_times": ["r²SCAN relaxation between two leads, in our DFT code (84 atoms): 11 s on one H200.", "r²SCAN relaxation of a bicrystal and its third vector, in our DFT code, 2 runs (144 to 145 atoms): 54 to 100 s each on 32 vCPUs (AMD EPYC, Intel Xeon).", "r²SCAN relaxation between two leads, in our DFT code, 2 runs (85 to 169 atoms): 61 to 94 s each on 32 vCPUs (AMD EPYC, Intel Xeon).", "r²SCAN transmission in our DFT code, 3 runs (120 to 241 atoms): 2,696 to 4,610 s each on 32 vCPUs (AMD EPYC, Intel Xeon).", "PBEsol transmission in our DFT code, 3 runs (120 to 241 atoms): 2,744 to 3,828 s each on 32 vCPUs (AMD EPYC, Intel Xeon).", "LAK transmission in our DFT code, 3 runs (120 to 241 atoms): 1,526 to 12,040 s each on 32 vCPUs (AMD EPYC, Intel Xeon).", "r²SCAN relaxation of a bicrystal and its third vector, in our DFT code, 2 runs (72 to 73 atoms): 77 to 112 s each on 16 vCPUs (AMD EPYC, AMD EPYC 9755)."]}